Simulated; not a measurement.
{"formula": "LaRhSn", "space_group": "C2/m", "property": "optical response and colour of a metal", "method": {"name": "r²SCAN", "program": "dft", "known_error": "In our tests on 21 metals, its reflectance near 633 nm missed the measured one by 4 percentage points in the median, but by 19 to 28 in copper, TiN and AuAl₂, and in an earlier test by 38 in VN."}, "notes": ["The spectrum is that of independent particles, without local fields or spin–orbit coupling. The free electrons' damping isn't calculated, but taken as 0.1 eV. The transitions between bands are smeared by 0.1 eV, and their lifetimes, which would smooth peaks and dips, are left out.", "A reflectance is a flat surface's at normal incidence, and the colour is that of its mirror reflection in daylight. They and ε are means over polarisations. The film is free-standing and has that mean ε, and the sunlight is AM1.5G. The sphere is far smaller than the wavelength, and a value for a range is a mean over photon energy.", "r²SCAN misplaces the f levels of La, so the transitions from or to them are unreliable.", "The lowest plasmon is taken as the first energy at which ε₁ rises through zero with an ε₂ under 2, or under 5 if that zero is sharp. The strongest peak of energy loss can lie far higher. Over 8 eV ε₁ often grazes zero, so the plasmon can be many eV wide, and another zero could have counted. Its energy hasn't been tested against measurement."], "structure": {"cell": {"a": 11.93, "b": 4.749, "c": 5.291, "beta": 101.69}, "sites": [["La", "4i", 0.1288, 0, 0.3211], ["Rh", "4i", 0.1945, 0, 0.8458], ["Sn", "4i", 0.4086, 0, 0.1812]], "relaxed_in": "r²SCAN", "starting_structure": "a calculated one from the Alexandria database"}, "values": {"unscreened_plasma_energy_of_free_electrons_eV": 2.86, "least_unscreened_plasma_energy_over_polarisations_eV": 2.36, "polarisation_of_plasmon_and_onset": "in the direction in which the crystal conducts best", "lowest_plasmon_eV": 12.5, "interband_onset_eV": null, "reflectance_percent": {"450 nm": 43, "550 nm": 46, "633 nm": 48, "650 nm": 48}, "permittivity_at_633_nm": {"ε1": 3.0, "ε2": 17}, "interband_ε2": {"0.5 eV": 34, "0.75 eV": 30, "1 eV": 32, "1.25 eV": 22, "1.5 eV": 23, "2 eV": 16, "3 eV": 14, "5 eV": 9.6}, "colour_CIELAB": {"L*": 74, "a*": -1, "b*": 3, "C*": 3}, "sunlight_absorbed_by_an_opaque_piece_percent": 49, "daylight_through_a_10_nm_film_percent": 28, "width_of_hyperbolic_range_eV": 0.0, "absorption_of_a_small_sphere_in_water_um2_per_um3": {"400 to 700 nm": 15, "700 to 1350 nm": 5.9}, "mean_interband_ε2_from_800_to_2500_nm": 28}, "ground_state": {"method": "r²SCAN", "program": "dft", "energy_above_hull_meV_per_atom": 0, "magnetic_order": "none"}, "notes_on_the_results": {"notes": ["The free electrons' plasma energy is 2.86 eV (3.1 nearly perpendicular to the bc plane, 3.0 along b and 2.4 at 3° from c). The plasmon is given for light polarised in the direction in which the crystal conducts best. That polarisation's ε₁ first rises through zero at 1.12 eV, but with an ε₂ of 18 that is too damped to count as a plasmon. The lowest zero that is sharp, or has little loss, is the plasmon at 12.50 eV.", "For light polarised in the direction in which the crystal conducts best, the ε₂ of the transitions between bands is already over 1 at 0.3 eV, the lowest energy that is looked at, so no onset is given. A clear window, in which it stays under 1 just above the plasmon, is looked for only where the plasmon lies under 5 eV.", "At 633 nm, depending on the polarisation, the reflectance runs from 45 to 53%, a contrast of 8 points.", "The absorption of a small sphere of it in water has no strong, clear peak between 0.5 and 5 eV, but rises to 55 μm² per μm³ by 5 eV. The sphere's plasmon needs ε₁ near −3.5 and a small ε₂.", "From 0.33 eV to 1.68 eV, ε₁ is negative for one polarisation and positive for another, and that is the widest of several such stretches. But to count as hyperbolic it has to be larger in size than ε₂ in both, and no such range is 0.05 eV wide. Within that stretch it comes nearest at 0.46 eV, where ε is −25 + 48i at 5° from a and 18 + 33i nearly perpendicular to the ab plane."]}, "run_times": {"this_property": ["r²SCAN single point with independent-particle optics (6 atoms, 420 k-points, 210-point k-mesh for the optics, 119 bands, k·p interpolation between the k-points): 1.9 min on 4 vCPUs (Intel Xeon)."]}}